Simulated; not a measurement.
{"formula": "BaSrCaBr6", "space_group": "P-31c", "property": "band gap", "method": {"name": "HSE06, without phonons or spin–orbit coupling, but for the values that name the coupling", "program": "dft"}, "structure": {"cell": {"a": 7.603, "c": 13.51}, "sites": [["Ba", "2b", 0, 0, 0], ["Sr", "2c", "1/3", "2/3", 0.25], ["Ca", "2d", "2/3", "1/3", 0.25], ["Br", "12i", 0.0146, 0.3636, 0.6279]], "relaxed_in": "r²SCAN+rVV10", "starting_structure": "a calculated one from the Alexandria database"}, "values": {"band_gap_eV": 5.82, "gap_type": "direct", "valence_top_at": "Γ", "conduction_bottom_at": "Γ", "least_direct_gap_eV": 5.82, "band_gap_with_spin_orbit_eV": 5.74}, "ground_state": {"method": "r²SCAN+rVV10", "program": "dft", "energy_above_hull_meV_per_atom": 64, "band_gap_eV": 5.19, "magnetic_order": "none"}, "notes_on_the_results": {"notes": ["The gap with spin–orbit coupling is HSE06's, less the 0.08 eV that the coupling takes from the gap in r²SCAN on this structure."], "on_the_method": {"known_error": "In our tests on ten ionic halides to which it gave 4 to 6 eV, HSE06 was 1.1 to 2.6 eV narrower than the measured band gap."}}, "run_times": {"this_property": ["HSE06 single point with band energies (18 atoms, 12 k-points, bands at 3 k-points): 38 s on 16 vCPUs (Intel Xeon).", "r²SCAN single point, 2 runs (18 atoms): 20 s (18 k-points) and 31 s (75 k-points) on 4 vCPUs (Intel Xeon).", "r²SCAN single point with band energies (18 atoms, 18 k-points, bands at 30 k-points): 11 s on 16 vCPUs (Intel Xeon).", "r²SCAN single point with band energies (18 atoms, 18 k-points, bands at 3 k-points): 24 s on 4 vCPUs (Intel Xeon).", "r²SCAN+SOC single point with band energies (18 atoms, 18 k-points, with a search for the band edges over many further k-points): 28 s on 16 vCPUs (Intel Xeon).", "Together these used 26 vCPU-minutes.", "Of these, the runs added for a study of the band edges with spin–orbit coupling (methods run: r²SCAN, r²SCAN+SOC) used 15 vCPU-minutes.", "A calculation may also rest on runs that weren't added for it."]}}